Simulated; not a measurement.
{"formula": "GaGeO3", "space_group": "P-31m", "property": "point defect", "of": {"defect": "Cl on O's site"}, "method": {"name": "HSE06 supercell at one k-point, with the atoms held where r²SCAN left them after a search in PBEsol, and corrected for its size", "program": "VASP 6.6.1, with our DFT code for the band gap and the permittivities, and pydefect 0.10.1 for the correction"}, "notes": ["Charges from +1 to −1 were calculated, in a supercell of 80 atoms whose images lie 9.9 Å apart. There, at one mean-value k-point, away from Γ, VASP relaxed twelve defect structures with PBEsol, and then, with r²SCAN, the best at each charge that the defect held. A relaxation stops, often at its first step in the second functional, once it is predicted to gain under 4 meV more in the first or 8 meV in the second, and that gain is counted. One that runs out of steps may have up to 50 meV left. The size correction (after Kumagai and Oba) uses a static permittivity of 8.2 to 11.0 by axis.", "Only the nearest neighbours are listed, so longer bonds may be left out.", "The remaining notes are on the crystal's structure and ground state.", "The gap in r²SCAN is typically 20 to 30% too narrow, by our tests."], "caution": "Some of these results are doubtful; see the notes after them.", "values": {"host_band_gap_eV": 3.93, "stable_charges": null, "transition_levels": [{"charges": "+1/-1", "above_valence_band_eV": null, "below_conduction_band_eV": null}]}, "structure": {"cell": {"a": 4.956, "c": 5.845}, "sites": [["Ga", "2c", "1/3", "2/3", 0], ["Ge", "2e", 0, 0, 0.2933], ["O", "6k", 0.3378, 0, 0.1868]], "relaxed_in": "r²SCAN", "starting_structure": "a calculated one from the Alexandria database"}, "ground_state": {"method": "r²SCAN", "program": "our DFT code", "energy_above_hull_meV_per_atom": 44, "magnetic_order": "none"}, "notes_on_the_results": {"notes": ["VASP then ran HSE06 on four of the defect's structures and on the perfect cell, with the atoms held. Those are the states that were stable in r²SCAN or might become so, and the hybrid hasn't tested any other charge. The valence-band top is the perfect cell's highest level, moved by r²SCAN's step from its k-point to the true top, and the gap of 3.9 eV is HSE06's by our DFT code.", "As the Fermi level rises through the gap, the defect's charge seems to go from +1 to −1. (+1/−1) isn't settled: at a charge of 0, the study in r²SCAN, with self-interaction taken out, traps its electron, and the hybrid binds it less than that study does, and by under 0.6 eV if at all, on a structure from that study. Whatever that state's energy, the charges +1 and −1 cross 3.43 eV above the valence-band top and 0.50 eV below the conduction-band bottom, so the donor level is at least that deep. The charge of −1 may not be stable at all, since the state at a charge of 0 may lie lower.", "Counting from the valence-band top, the study from r²SCAN's energies, in the same gap, has (+1/0) at 3.01 eV; (0/−1) unsettled at 3.61 eV. That study's energy at a charge of 0 isn't plain r²SCAN's, whose self-interaction tends to spread a carrier. The trapped electron's energy is taken from its orbital, as calculated in the same structure without that carrier. Not all of that study's levels are settled.", "At a charge of +1, it has 1 Ge at 2.27 Å and 2 Ga at 2.54 Å, where O had 1 Ge at 1.79 Å and 2 Ga at 1.97 Å, and lies 0.7 Å off the site. At a charge of −1, it has 2 Ga at 2.33 Å, where O had 1 Ge at 1.79 Å and 2 Ga at 1.97 Å (of which 1 Ge is now 3.37 Å away), and lies 0.5 Å off the site, and one Ge atom has moved 1.7 Å away from the defect's site.", "With self-interaction taken out, the study in r²SCAN traps an electron 0.92 eV from the conduction-band bottom, at a charge of 0. Methods can differ by half an eV or more on such a carrier, even on one structure.", "These further numbers aren't settled. A state at a charge of 0 isn't counted, since a carrier is bound less than in r²SCAN with its self-interaction taken out. If it is counted, then by HSE06's own states, at +1, 0 and −1, the metastable (+1/0) lies 0.36 eV below the conduction-band bottom.", "HSE06 often makes so wide a gap too narrow, by a few tenths of an eV or, in the widest, by over 2 eV, so levels may lie further from one edge or both than is given, and one just inside the true gap may be missed."], "on_the_method": {"known_error": "Twenty donors' levels were 0.13 eV from measured ones on average, but the eight deeper than 0.1 eV were 0.3 off and the worst 1.2."}}, "run_times": {"this_property": ["Our DFT code, r²SCAN single point (10 atoms, 81 k-points): 6 s on 4 vCPUs (Intel Xeon Platinum 8259CL).", "Our DFT code, HSE06 single point with band energies (10 atoms, 81 k-points, bands at 2 k-points): 30 s on 16 vCPUs (AMD EPYC).", "Our DFT code, r²SCAN single point with band energies (10 atoms, 180 k-points, bands at 4 k-points): 7 s on 4 vCPUs (AMD EPYC).", "Our DFT code, r²SCAN DFPT Γ-point phonons, permittivity and Born charges with their ground state (10 atoms, 81 k-points, further k-points of its own for the field's response): 43 s on 4 vCPUs (AMD EPYC 9R45).", "pydefect, finite-size charge corrections, 19 runs: 2 to 3 s each on 4 vCPUs, summing to 47 s.", "Its runs, timed or not, include those on the perfect crystal, and the semilocal search for the defect's structures."]}}